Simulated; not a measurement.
{"formula": "Mg2Pb", "space_group": "Fm-3m", "property": "relaxed structure and ground state", "method": {"name": "RPBE", "program": "dft", "in_general": "The crystal is relaxed with density functional theory in a plane-wave PAW code, using RPBE, a GGA functional, with spin. DFT starts from a learned potential's guess (PET-MAD or PET-OMat) where that lies near the starting structure, and from the starting structure too where the guess goes far. A few collinear magnetic orders are tried wherever a moment survives, and the relaxation keeps the starting symmetry unless such an order lowers it. All this is at 0 K, for perfectly ordered crystals, without zero-point energy, spin–orbit coupling, a Hubbard U or long-range dispersion forces."}, "values": {"volume_Å3_per_atom": 28.57, "density_g_per_cm3": 4.96, "formation_energy_eV_per_atom": -0.048, "band_gap_eV": 0.0, "magnetic_order": "none"}, "structure": {"cell": {"a": 6.999}, "sites": [["Mg", "8c", 0.25, 0.25, 0.25], ["Pb", "4a", 0, 0, 0]], "relaxed_in": "RPBE", "starting_structure": "a measured one from the Crystallography Open Database", "before_relaxation": {"space_group": "Fm-3m", "cell": {"a": 6.815}, "sites": [["Mg", "8c", 0.25, 0.25, 0.25], ["Pb", "4a", 0, 0, 0]]}}, "measured": ["Measured at an unlisted temperature: a = 6.815 Å (Fässler and Kronseder, Zeitschrift für Kristallographie - New Crystal Structures 214, 438, 1999; COD 8101623). The relaxed volume is 8.3% larger."], "notes_on_the_results": {"notes": ["Relaxed Mg₂Pb: space group Fm-3m, 3 atoms in the primitive cell, 28.57 Å³ per atom, 4.96 g/cm³", "Neighbours: Mg has 4 Pb at 3.03 Å and 6 Mg at 3.50 Å. Pb has 8 Mg at 3.03 Å [cube].", "Formation energy: −0.048 eV per atom, from hcp Mg (space group P6_3/mmc) and fcc Pb (space group Fm-3m).", "Magnetism: no moments survive from a start with parallel spins.", "Band gap (RPBE): none, as the valence and conduction bands overlap, by at least 0.21 eV. The density of states at the Fermi level, averaged over about 0.1 eV, is 0.10 per eV per atom."]}, "run_times": {"this_calculation": ["RPBE single point, 3 runs (3 atoms): from 1 s (5×5×5 k-mesh, spin-polarised) to 2 s (7×7×7 k-mesh, spin-polarised, light settings) on 4 vCPUs (Intel Xeon), summing to 4 s.", "RPBE relaxation, 2 runs (3 atoms, 4 steps): 4 s (8×8×8 k-mesh) and 9 s (14×14×14 k-mesh) on 4 vCPUs (Intel Xeon).", "RPBE single point with band energies, 3 runs (3 atoms, 8×8×8 k-mesh): from 4 s (bands at 18 k-points) to 13 s (bands at 298 k-points) on 4 vCPUs (Intel Xeon), summing to 25 s.", "Together these used 2.8 vCPU-minutes."]}}